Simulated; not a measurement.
{"formula": "ZrFe0.5Co0.5Si", "space_group": "Pnma", "property": "random alloy", "of": {"alloy": "ZrFe1-xCoxSi", "x": 0.5}, "method": {"name": "r²SCAN on a special quasirandom cell of 60 atoms, at 0 K and without the entropy of mixing", "program": "The DFT code, and icet 4.0 for the arrangement", "known_error": "We have no test on such alloys, and in our tests on eight alloys of two metals, the mixing energy missed the measured or fitted one by 17 meV per atom on average, and by 48 in Cu–Au."}, "notes": ["The cell's spins were started in the ferromagnetic order that was found for ZrFeSi, but any on Co as they lie in ZrCoSi. No other start was tried, so a lower state may exist, and a real alloy's spins may be disordered. The mixing energy is taken from each end member's own lowest state, which for ZrCoSi is ferromagnetic.", "In our tests on metals, r²SCAN made strong magnets' moments 14% too large on average, and gave moments to many that have no magnetic order, which can also shift a mixing energy.", "r²SCAN puts the magnetic metals Cr, Fe and Co too low in energy beside many of their compounds, so one that has been made can seem unstable, most of all where that element is among its competing phases. In our tests, the formation energies of CoSb, Co₂P, Zr₂Co, HfCo₂, FeGe, FeSi and Cr₃Si lay about 0.1 to 0.2 eV per atom above measured ones, but those of Pt's alloys with Cr or Fe (CrPt₃, FePt, FePt₃ and Fe₃Pt) lay about as far below."], "caution": "Some of these results are doubtful; see the notes after them.", "structure": {"cell": {"a": 6.494, "b": 3.782, "c": 7.374}, "sites": [["Zr", "4c", -0.0168, 0.25, 0.1856], [{"Fe": 0.5, "Co": 0.5}, "4c", 0.3587, 0.25, 0.9371], ["Si", "4c", 0.2228, 0.25, 0.6149]], "relaxed_in": "r²SCAN", "starting_structure": "one between the relaxed ZrFeSi and ZrCoSi, both begun in the structure of ZrFeSi, which is a calculated one from the Materials Project"}, "values": {"mixing_energy_meV_per_atom": 30.1, "interaction_parameter_eV_per_shared_site": 0.361, "formation_energy_eV_per_atom": -0.729, "net_spin_moment_μB_per_atom": 0.47, "mean_sizes_of_spin_moments_in_atomic_spheres_μB": {"Zr": 0.06, "Fe": 2.33, "Co": 0.76}, "density_g_per_cm3": 6.48, "volume_Å3_per_atom": 15.09, "volume_above_vegards_law_percent": -0.1}, "ground_state": {"method": "r²SCAN", "program": "dft", "energy_above_hull_meV_per_atom": 30}, "notes_on_the_results": {"notes": ["Those differ slightly, which adds to the error of any difference between the runs, and can by itself fail a check.", "The mixing energy takes the end members on the cell's own k-points, and would be 30.1 meV per atom with them on their usual meshes. In our tests on small cells of metals, the k-points left errors of up to 4 meV per atom in the mixing energy.", "The structure is the supercell's average, in ZrFeSi's symmetry, and the atoms lie up to 0.16 Å from its sites. A learned potential took the relaxation's first steps, and DFT finished it.", "The formation energy is relative to ω-Zr (lower in r²SCAN than its usual form), ferromagnetic bcc Fe, ferromagnetic fcc Co (lower in r²SCAN than its usual form) and diamond Si."]}, "run_times": {"this_property": ["r²SCAN single point, 23 runs: from 8 s (12 atoms, 54 k-points, spin-polarised) to 3.3 min (24 atoms, 135 k-points, spin-polarised, light settings) on 4 vCPUs, summing to 14 min.", "r²SCAN single point, 4 runs (24 atoms, spin-polarised, light settings): from 3 s to 4 s (both of those: 120 k-points) on one H100 GPU, summing to 14 s.", "r²SCAN single point, 13 runs (spin-polarised): from 7 s (12 atoms, 270 k-points, light settings) to 39 s (24 atoms, 120 k-points, light settings) on 16 vCPUs, summing to 4.0 min.", "r²SCAN relaxation, 5 runs (12 atoms): from 17 s (224 k-points, 6 steps) to 3.3 min (224 k-points, spin-polarised, 16 steps) on 4 vCPUs, summing to 6.3 min.", "r²SCAN relaxation, 3 runs (12 atoms, spin-polarised): from 4 s (216 k-points, 3 steps) to 6 s (224 k-points, 9 steps) on one H100 GPU, summing to 13 s.", "r²SCAN relaxation, 2 runs (spin-polarised): 28 s (12 atoms, 180 k-points, 7 steps) and 54 s (24 atoms, 120 k-points, 10 steps) on 16 vCPUs (AMD EPYC).", "r²SCAN single point (24 atoms, 126 k-points, spin-polarised, light settings): 32 s on one H100 GPU.", "r²SCAN single point (12 atoms, 240 k-points, spin-polarised, light settings): 5.5 min on 4 vCPUs (Intel Xeon 6975P-C).", "r²SCAN single point (24 atoms, 120 k-points, spin-polarised, light settings): 3.9 min on 16 vCPUs (AMD EPYC).", "r²SCAN single point with band energies, 4 runs (12 atoms, 480 k-points, spin-polarised): from 72 s (bands at 226 k-points) to 2.2 min (bands at 331 k-points) on 4 vCPUs (Intel Xeon), summing to 6.4 min.", "r²SCAN single point with band energies (12 atoms, 480 k-points, bands at 39 k-points, spin-polarised): 14 s on 16 vCPUs (AMD EPYC).", "The learned potential PET-OMat, first guess at the structure, which DFT may not use (12 atoms): 10 s on 4 vCPUs (Intel Xeon).", "r²SCAN single point, 3 runs (12 atoms): from 8 s (240 k-points, light settings) to 10 s (60 k-points, spin-polarised) on 4 vCPUs (AMD EPYC), summing to 27 s.", "r²SCAN single point, 28 runs (spin-polarised): from 8 s (12 atoms, 240 k-points, light settings) to 7.7 min (60 atoms, 120 k-points) on 16 vCPUs, summing to 18 min.", "r²SCAN relaxation, 7 runs: from 7 s (12 atoms, 90 k-points, spin-polarised, 2 steps) to 7.3 min (60 atoms, 48 k-points, spin-polarised, 6 steps) on 16 vCPUs, summing to 9.3 min.", "r²SCAN single point with band energies (12 atoms, 560 k-points, bands at 238 k-points, spin-polarised): 25 s on 16 vCPUs (AMD EPYC).", "The learned potential PET-OMat, relaxations of the shaken end members, with the choice of their supercell (60 atoms): 18 s on 4 vCPUs (Intel Xeon).", "icet and the learned potential PET-OMat, search for a special quasirandom structure, and its relaxation to start DFT from (60 atoms): 20 s on 4 vCPUs (Intel Xeon).", "r²SCAN relaxation, unconverged (60 atoms, 48 k-points, spin-polarised, 6 steps): 11 min on 16 vCPUs (AMD EPYC).", "Together these used 15 vCPU-hours and 59 s of an H100.", "Its runs, timed or not, include those on its pure end members."]}}